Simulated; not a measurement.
{"material": "amorphous Ge₃₁Sb₁₈Te₃₄Se₁₇", "family": "selector and phase-change alloys", "design": {"base": "Te", "second": "Sb", "second_percent": 18, "third": "Se", "third_percent": 17, "fourth": "Ge", "fourth_percent": 31}, "nominal_atomic_percent": {"Ge": 31.0, "Sb": 18.0, "Se": 17.0, "Te": 34.0}, "method": "A learned potential (a NEP) cooled 6 melts of about 100 atoms (starting temperature 1200 K) at 0.7 K/ps, under 0.3 GPa, and another, PET-MAD, annealed them. r²SCAN+rVV10 then relaxed each glass's atoms and volume at 0 K. The melts were cooled under a load, which was chosen to bring six trial glasses near their measured densities. So fast a quench leaves more disorder than a real glass has, and the composition may really crystallise or unmix. The cells were relaxed in r²SCAN+rVV10 at one k-point, without spin, first by VASP and then more tightly by our DFT code, which moved a cell's atoms by up to 1.43 Å. The density, the neighbours, the spectrum and HSE06's levels are our DFT code's, of the cells as it left them. The moduli, the formation energy and any dielectric constant are VASP's, of the cells as VASP had left them. A cell counts as relaxed if no force is over 0.15 eV/Å. A learned potential proposes how the ions follow a strain or a field, and directions in which it slides are pinned. That can leave one cell's modulus a fifth too high. The moduli are Voigt's averages, an upper bound. Neighbours are counted within 0.4 Å of the sum of their covalent radii but not across four-membered rings, and their means are over the atoms. The mean bond length averages each kind of bond's median. The formation energy is from the elements' crystals and molecules, whose runs had their own cutoff and k-meshes, with no correction. The electrons' responses are plain r²SCAN's. The spectrum is our DFT code's, of independent electrons on a 2×2×2 mesh, with the empty bands raised by HSE06's shift. Tauc's line is fitted where α is 100,000 to 400,000 per cm. The index is at 1550 nm, from that spectrum alone. The index leaves out the defects' absorption, below the Tauc gap or under 0.25 eV in r²SCAN. A nearly gapless cell's index can be a fifth from the others'. The gap between a cell's HSE06 levels is left out where its gap at Γ in r²SCAN+rVV10 is under 0.25 eV, as such a cell may have a lower state with spin. In plain r²SCAN the mean gap of the cells whose HSE06 gaps are given is 0.46 eV at Γ, but 0.23 eV on the spectrum's mesh, so a gap at Γ can overstate a cell's band gap.", "check_against_measurements": {"summary": "Against measurements on chalcogenide films and glasses, this method's mean error, and its root-mean-square error in a change, were: density 3% low and 4% (32 cases, and 1 with no value); Young's modulus 14% low and 20% (32 cases); index 7% high and 11% (18 cases); dielectric constant κ 4% high and 24% (8 cases, and 2 with no value); Tauc gap 22% low and 29% (27 cases). Over amorphous materials of all sorts, they were 1% high and 2% for 50 bond lengths, and 1% high and 13% for 53 coordination numbers. Between like materials the Tauc gap did no better than predicting no change. There were too few cases to judge dielectric constant κ. No formation energy or thermal conductivity was compared. The check didn't have our DFT code's relaxation, spectra and levels, so the errors with those are untested.", "properties": {"density": {"bar": "met", "least_change_taken_as_resolved": "10%"}, "Young's modulus": {"bar": "missed, with an error in a change of 20%, against a bar of 13% and 44% for predicting no change", "least_change_taken_as_resolved": "22%"}, "refractive index": {"bar": "missed, with an error in a change of 11%, against a bar of 3.5% and 22% for predicting no change", "least_change_taken_as_resolved": "13%"}, "mean bond length": {"bar": "missed, with an error in a change of 2.7% among films, against a bar of 2% and 22% for predicting no change", "least_change_taken_as_resolved": "4%"}, "mean coordination number": {"bar": "missed, with an error in a change of 13% (15% among films), against a bar of 10% and 69% for predicting no change", "least_change_taken_as_resolved": "17%"}}, "failed": {"Tauc gap, between like materials": "an error in a change of 29%, against a bar of 9% and 24% for predicting no change"}}, "density_g_per_cm3": {"mean": 5.494, "standard_error": 0.03, "cells": 6}, "youngs_modulus_gpa": null, "refractive_index": {"mean": 4.592, "standard_error": 0.071, "cells": 6}, "tauc_gap_ev": {"mean": 0.509, "standard_error": 0.051, "cells": 6}, "mean_coordination": {"mean": 2.89, "standard_error": 0.014, "cells": 6}, "mean_bond_length_angstrom": {"mean": 2.71, "standard_error": 0.006, "cells": 6}, "formation_energy_ev_per_atom": {"mean": -0.008, "standard_error": 0.003, "cells": 6}, "reuss_lower_bound_on_youngs_modulus_gpa": null, "neighbours": {"Ge": {"Ge": {"number": 0.559, "median_distance_angstrom": 2.583}, "Sb": {"number": 0.28, "median_distance_angstrom": 2.735}, "Se": {"number": 0.909, "median_distance_angstrom": 2.486}, "Te": {"number": 1.726, "median_distance_angstrom": 2.735}}, "Sb": {"Ge": {"number": 0.481, "median_distance_angstrom": 2.735}, "Sb": {"number": 0.611, "median_distance_angstrom": 2.933}, "Se": {"number": 0.611, "median_distance_angstrom": 2.648}, "Te": {"number": 1.583, "median_distance_angstrom": 2.893}}, "Se": {"Ge": {"number": 1.657, "median_distance_angstrom": 2.486}, "Sb": {"number": 0.647, "median_distance_angstrom": 2.648}}, "Te": {"Ge": {"number": 1.574, "median_distance_angstrom": 2.735}, "Sb": {"number": 0.838, "median_distance_angstrom": 2.893}, "Te": {"number": 0.029, "median_distance_angstrom": 3.028}}}, "spectrum": {"note": "Near and below the gap it includes the defect states that so fast a quench leaves. There one cell's transition can dominate, and so coarse a mesh can exaggerate it. Points that those lowest transitions dominate are left out.", "photon_energy_ev": [1.0, 1.5, 2.0, 2.5, 3.0, 3.5], "epsilon_2": [8.335, 11.752, 15.685, 17.28, 17.265, 15.853]}, "each_cells_hse06_gap_between_levels_at_gamma_ev": [0.444, 0.677, 0.792, 0.485, null, 0.801], "hse06_shift_of_the_spectrum_ev": 0.248, "each_cells_refractive_index": [4.435, 4.557, 4.893, 4.574, 4.687, 4.446], "notes_on_the_results": {"why_null": "Values of youngs_modulus_gpa and reuss_lower_bound_on_youngs_modulus_gpa that aren't known to be sound are left out.", "remarks": ["Cell 1 gave no response to a field. As VASP had left it, its gap in r²SCAN is under 0.25 eV, which is too narrow for a finite field.", "Cell 3 gave no response to a field. As VASP had left it, its gap in r²SCAN is under 0.25 eV, which is too narrow for a finite field.", "Cell 4 gave no response to a field. As VASP had left it, its gap in r²SCAN is under 0.25 eV, which is too narrow for a finite field.", "HSE06's highest filled and lowest empty levels at Γ may be a defect's.", "HSE06's shift is how much further apart it puts the six levels on each side of the gap, on average, than r²SCAN does.", "Tauc's line is fitted to the cells' mean r²SCAN spectrum of independent electrons, raised by HSE06's shift, where α is 100,000 to 400,000 cm⁻¹.", "The cells that have a spectrum have a mean density of 5.494 g/cm³.", "These cells' mean spectrum absorbs at the index's wavelength (α is about 60,000 cm⁻¹), so that figure is the real part."]}, "run_times": ["melt and quench on a learned NEP in LAMMPS, and an anneal on PET-MAD-S 1.6, 6 runs (100 atoms): 738 to 1,165 s each on 4 vCPUs (AMD EPYC, Intel Xeon).", "r²SCAN+rVV10 relaxation in our DFT code, 6 runs (100 atoms): 103 to 1,007 s each on 8 vCPUs (AMD EPYC, Intel Xeon).", "r²SCAN optical spectrum and HSE06 levels in our DFT code, 6 runs (100 atoms): 118 to 244 s each on 16 vCPUs (AMD EPYC)."]}